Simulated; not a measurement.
{"formula": "K2MgH4", "space_group": "I4/mmm", "property": "point defect", "of": {"defect": "interstitial H"}, "method": {"name": "HSE06 supercell at one k-point, with the atoms held where r²SCAN left them after a search in PBEsol, and corrected for its size", "program": "VASP 6.6.1, with our DFT code for the band gap and the permittivities, and pydefect 0.10.1 for the correction", "known_error": "Hydrogen's levels were 0.09 eV from measured ones on average in eight semiconductors, though in wide gaps it came out deep where a shallow state is also seen."}, "notes": ["Charges from +1 to −1 were calculated, in a supercell of 63 atoms whose images lie 10.9 Å apart. There, at one mean-value k-point, away from Γ, VASP relaxed eleven defect structures with PBEsol, and then, with r²SCAN, the best at each charge that the defect held. A relaxation stops, often at its first step in the second functional, once it is predicted to gain under 4 meV more in the first or 8 meV in the second, and that gain is counted. One that runs out of steps may have up to 50 meV left. The size correction (after Kumagai and Oba) uses a static permittivity of 6.4 to 7.6 by axis.", "Only its likeliest places were calculated, so a lower one may have been missed. Only the nearest neighbours are listed, so longer bonds may be left out.", "The remaining notes are on the crystal's structure and ground state.", "The gap in r²SCAN is typically 20 to 30% too narrow, by our tests."], "caution": "Some of these results are doubtful; see the notes after them.", "values": {"host_band_gap_eV": 4.51, "stable_charges": [1, -1], "transition_levels": [{"charges": "+1/-1", "above_valence_band_eV": 2.82, "below_conduction_band_eV": 1.69}]}, "structure": {"cell": {"a": 4.009, "c": 13.529}, "sites": [["K", "4e", 0, 0, 0.3558], ["Mg", "2a", 0, 0, 0], ["H", "4c", 0, 0.5, 0], ["H", "4e", 0, 0, 0.1479]], "relaxed_in": "r²SCAN", "starting_structure": "a measured one, of the deuterated compound, from the Crystallography Open Database"}, "ground_state": {"method": "r²SCAN", "program": "our DFT code", "energy_above_hull_meV_per_atom": 0, "magnetic_order": "none"}, "notes_on_the_results": {"notes": ["VASP then ran HSE06 on three of the defect's structures and on the perfect cell, with the atoms held. Those are the states that were stable in r²SCAN or might become so, and the hybrid hasn't tested any other charge. The valence-band top is the perfect cell's highest level, moved by r²SCAN's step from its k-point to the true top, and the gap of 4.5 eV is HSE06's by our DFT code.", "As the Fermi level rises through the gap, the defect's charge goes from +1 to −1. (+1/−1) lies 2.82 eV above the valence-band top and 1.69 eV below the conduction-band bottom. It takes more than one electron at once (negative U), and there the charge 0 lies 0.29 eV higher.", "Counting from the valence-band top, the study from r²SCAN's energies, in the same gap, has (+1/−1) at 2.76 eV.", "At a charge of −1, it has 4 K at 2.38 Å and 4 H at 2.71 Å. At a charge of +1, it has 1 H at 0.76 Å.", "HSE06 often makes so wide a gap too narrow, by a few tenths of an eV or, in the widest, by over 2 eV, so levels may lie further from one edge or both than is given, and one just inside the true gap may be missed."]}, "run_times": {"this_property": ["Our DFT code, r²SCAN single point (7 atoms, 100 k-points): 4 s on 4 vCPUs (AMD EPYC).", "Our DFT code, HSE06 single point with band energies (7 atoms, 75 k-points, bands at 5 k-points): 17 s on 16 vCPUs (AMD EPYC).", "Our DFT code, r²SCAN single point with band energies (7 atoms, 147 k-points, bands at 4 k-points): 4 s on 4 vCPUs (AMD EPYC).", "Our DFT code, r²SCAN DFPT Γ-point phonons, permittivity and Born charges with their ground state (7 atoms, 100 k-points, further k-points of its own for the field's response): 17 s on 4 vCPUs (AMD EPYC).", "pydefect, finite-size charge corrections, 13 runs: 1 to 3 s each on 4 vCPUs (AMD EPYC), summing to 28 s.", "Its runs, timed or not, include those on the perfect crystal, and the semilocal search for the defect's structures."]}}